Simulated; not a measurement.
{"formula": "CrGa4", "space_group": "Im-3m", "property": "electron–phonon coupling and superconductivity", "method": {"name": "An attempt at harmonic phonons and their coupling to the electrons by linear response in r²SCAN, without spin–orbit coupling, and then at the isotropic Eliashberg equations, with an assumed μ* of 0.13, the conventional value (arXiv:cond-mat/9604124), which we take at the phonons' root mean square energy", "program": "dft"}, "notes": ["The DFT code relaxed the crystal again in r²SCAN, where its volume is the same. Linear response gave its harmonic phonons and their coupling to the electrons, on a mesh that stands for a supercell 15 Å wide. The electrons' smearing of 0.4 eV, with which the phonons were calculated, can hide a weak charge-density wave. For the sums over the Fermi surface, the phonons and their coupling were interpolated onto a much denser mesh."], "caution": "Some of these results are doubtful; see the notes after them.", "values": {"electron_phonon_coupling_lambda": null, "superconducting_temperature_K": null}, "structure": {"cell": {"a": 5.6}, "sites": [["Cr", "2a", 0, 0, 0], ["Ga", "8c", 0.25, 0.25, 0.25]], "relaxed_in": "r²SCAN", "starting_structure": "a calculated one from the Materials Project"}, "ground_state": {"method": "r²SCAN", "program": "dft", "energy_above_hull_meV_per_atom": 0, "magnetic_order": "none"}, "notes_on_the_results": {"notes": ["No value is given. It is a semimetal or a poor metal, with a plasma energy of 1.5 eV in r²SCAN, whose few carriers depend too much on the functional and the mesh.", "The run's numbers follow all the same. They may be far off.", "Coupling: λ = 0.04, with 0.08 states per eV per atom at r²SCAN's Fermi level. The phonons that couple have a logarithmic mean of 23.7 meV and a root mean square of 33.5 meV, so λ⟨ω²⟩ = 43 meV². That product goes inversely as the mass of the atoms that move, so it weighs light atoms most, and compares the strength of scattering only between crystals of like masses. The highest phonon is 48.1 meV.", "Phonons under 42.0 meV give half of λ. By wavevector, the 10% of the zone that couples most strongly gives half. The three lowest of the 15 branches give 15%. By the atoms that move, Cr gives 0.02 and Ga gives 0.02.", "Transition: the isotropic Eliashberg equations give none down to 0.1 K with an assumed repulsion of μ* = 0.13, or even 0.10.", "The coupling makes the electrons 1 + λ = 1.04 times as heavy, and with that their heat capacity over the temperature is γ = 0.97 mJ/(mol K²) per formula unit. The bands alone give a plasma energy of E = 1.5 eV and a Fermi speed of v = 0.43 × 10⁶ m/s, in the mean over directions. With no isotropic transition, no gap, penetration depth or coherence length is given.", "With an eighth of the points on the mesh for the Fermi surface, λ comes out 3% higher. The full mesh's density of states is within 3% of the converged one. The phonons' own mesh wasn't refined. The phonons were calculated directly at none of the wavevectors that would double the primitive cell, so an instability there could be missed."], "on_the_method": {"known_error": "In our tests on 39 superconductors it gave 0.3 to 5.5 times the measured transition temperature, and typically 1.3 times, on 20 its λ was typically 1.5 times the value inferred from experiment, and a few metals that hardly superconduct, or don't, got transitions of up to 12 K. Those runs had passed the checks that this one failed."}}, "run_times": {"this_property": ["r²SCAN single point, 2 runs (5 atoms): 3 s (5×5×5 k-mesh) and 6 s (10×10×10 k-mesh) on 4 vCPUs (AMD EPYC).", "r²SCAN relaxation (5 atoms, 8×8×8 k-mesh, 2 steps): 7 s on 4 vCPUs (AMD EPYC).", "r²SCAN DFPT electron–phonon coupling with its ground state, Boltzmann resistivity and Eliashberg equations (5 atoms, 6×6×6 k-mesh, 3×3×3 q-mesh, 18×18×18 fine k- and q-mesh): 16 min on 16 vCPUs (AMD EPYC).", "Together these used 4.2 vCPU-hours."]}}